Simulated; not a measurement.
{"formula": "BaCaVO(PO4)2", "space_group": "P2_1/c", "property": "effective masses", "method": {"name": "r²SCAN+U without spin–orbit coupling or phonons, as the bare bands' conductivity masses, averaged over each edge's carriers at 300 K", "program": "The DFT code and BoltzTraP2 26.3.1"}, "notes": ["A carrier's mass is the harmonic mean over directions.", "The distance to the next band is the least at one k-point, among the states within 0.1 eV of the edge.", "A density-of-states mass is that of one band with both spins which would hold as many carriers.", "The moments are held in their order, which a real crystal may have lost at 300 K. Another order, even of nearly the same energy, can halve or double a heavy mass.", "Values are capped at 50 mₑ. A heavier mass is only rough, and the interpolation's noise can make it far too light.", "These masses can depend strongly on the U, and with the same U two codes differed by a quarter in one of our tests. Real carriers in such a crystal may hop as small polarons, which are left out.", "Coordinates of k are in the reciprocal axes of the conventional cell.", "The remaining notes are on the crystal's structure and ground state.", "r²SCAN+U can choose the wrong magnetic order, or give one to a crystal that really has none.", "A U can give moments to a compound with one d electron that really has none, as it does the metal SrVO₃, and VO₂, whose ions really pair."], "caution": "Some of these results are doubtful; see the notes after them.", "structure": {"cell": {"a": 7.307, "b": 7.053, "c": 14.474, "beta": 101.62}, "sites": [["Ba", "4e", 0.1211, 0.2347, 0.0718], ["Ca", "4e", 0.3114, 0.0193, 0.8395], ["V", "4e", 0.3456, 0.5155, 0.8323], ["P", "4e", 0.038, 0.7235, 0.1994], ["P", "4e", 0.3779, 0.7241, 0.9989], ["O", "4e", 0.0033, 0.6179, 0.6268], ["O", "4e", 0.1359, 0.5482, 0.1744], ["O", "4e", 0.1522, 0.7141, 0.7979], ["O", "4e", 0.1615, 0.1793, 0.2806], ["O", "4e", 0.2387, 0.5599, 0.9753], ["O", "4e", 0.2837, 0.5827, 0.4956], ["O", "4e", 0.4536, 0.5301, 0.7457], ["O", "4e", 0.4785, 0.201, 0.4076], ["O", "4e", 0.4868, 0.7208, 0.915]], "relaxed_in": "r²SCAN+U (U = 1 eV on V)", "starting_structure": "a measured one from the Crystallography Open Database"}, "values": {"electron_mass_mₑ": 27, "electron_masses_by_direction_mₑ": {"along b": 15, "along a": 24, "normal to the ab plane": "over 50"}, "electron_density_of_states_mass_mₑ": 11, "effective_density_of_conduction_states_at_300_K_per_cm3": 8.6e+20, "conduction_bottom_at": "zone-boundary point k = (0, 0, 0.5)", "distance_to_the_next_conduction_band_of_its_spin_eV": 0.0, "distance_to_the_conduction_bottom_of_the_other_spin_eV": 0.75, "hole_mass_mₑ": 26, "hole_masses_by_direction_mₑ": {"along b": 13, "at 5° from the normal to the bc plane": 30, "at 5° from c": "over 50"}, "hole_density_of_states_mass_mₑ": 9.7, "effective_density_of_valence_states_at_300_K_per_cm3": 7.6e+20, "valence_top_at": "zone-boundary point k = (0, 0.5, 0)", "distance_to_the_next_valence_band_of_its_spin_eV": 0.0, "distance_to_the_valence_top_of_the_other_spin_eV": 1.42}, "ground_state": {"method": "r²SCAN+U", "program": "dft", "energy_above_hull_meV_per_atom": 0, "magnetic_order": "ferromagnetic", "kind_of_order_is_decided_in_this_method": false}, "notes_on_the_results": {"notes": ["Electrons, whose edge lies at the zone-boundary point k = (0, 0, 0.5): 15.2 mₑ along b, 23.5 along a and 490 normal to the ab plane, with a harmonic mean of 27.2. Their density-of-states mass, that of one band with both spins which would hold as many carriers as all their valleys do, is 10.6 mₑ. Two bands of one spin meet at the edge. The other spin's edge lies about 0.75 eV higher.", "Holes, whose edge lies at the zone-boundary point k = (0, 0.5, 0): 12.8 mₑ along b, 30.5 at 5° from the normal to the bc plane and 200 at 5° from c, with a harmonic mean of 25.8. Their density-of-states mass, that of one band with both spins which would hold as many carriers as all their valleys do, is 9.69 mₑ. Two bands of one spin meet at the edge. The other spin's edge lies about 1.42 eV lower.", "HSE06 puts the conduction bottom at Γ, so the electrons' masses may differ from these.", "The gap of these bands, 2.30 eV, is well under HSE06's, 4.00, but HSE06 can overstate the gaps of such compounds, so either may be the nearer.", "A check of the slopes at some points suggests that the interpolation makes the electrons about 12% too heavy.", "The remaining notes are on the crystal's structure and ground state.", "The magnetic order is undecided, since the lowest states are too close to rank with confidence."], "on_the_method": {"known_error": "We have no test on magnets or on bands as narrow as its electrons' and holes', whose masses depend strongly on the functional and the U, and whose real carriers often hop as small polarons."}}, "run_times": {"this_property": ["r²SCAN+U single point with band energies, 7 runs (56 atoms, 60 k-points, spin-polarised): from 58 s (bands at 2 k-points) to 5.0 min (bands at 160 k-points) on 16 vCPUs (AMD EPYC), summing to 24 min.", "BoltzTraP2, band interpolation and Boltzmann transport (56 atoms, 12 bands, 70 irreducible k-points): 3 s on 4 vCPUs (AMD EPYC).", "Together these used 6.4 vCPU-hours."]}}